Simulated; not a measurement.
{"material": "amorphous SiO₂/largely crystalline HfO₂ with an oxide layer of 50% Mg and 50% Ti", "family": "dipole layers between amorphous silica and largely crystalline hafnia", "design": {"dopant": "Mg", "codopant": "Ti", "share": 50}, "added_cations_1e14_per_cm2": {"Mg": 3.63, "Ti": 3.63}, "method": "Learned potentials made this structure. NEP89 quenched the two films, and PET-MAD relaxed them, and then, with every mass set to 25 u, melted the middle of the stack at 5000 K, held it at 3200 K for 4.5 ps, cooled it to 1400 K in 9 ps and then to 100 K, and relaxed it. r²SCAN at 500 eV (PAW, Γ point, dipole correction) then relaxed it for up to 12 steps, towards 0.12 eV/Å. Atoms tagged 0 stayed where the potentials put them, and those tagged 2 moved as one body. The undoped stacks' and crystalline oxides' values were calculated beforehand in the DFT code, with the same PAW files. A threshold shift is the vacuum step of a blank, which is the same stack with a layer of HfO₂, less this stack's.", "check_against_measurements": "This method missed its check: for six elements, differences between mean shifts were 0.32 V off, where 0.25 was allowed and predicting no change gives 0.44. That supports a large change's direction, and not its size. The other quantities are unchecked. Measured with Ti alone, in other stacks: about +0.25 V for 1 nm of its oxide (Maeng et al., Applied Physics Letters 96, 082905, 2010).", "limits": "There is no silicon channel, gate metal or fixed charge, and the layer was put at the interface by hand. The potentials have no explicit long-range electrostatics. PET-MAD's energies favour large dipoles more than r²SCAN's do, so it probably exaggerates differences between layers. The slab's free faces can set its gap. The melt's height is fixed by an assumed volume for each oxide, which the added thickness mostly repeats.", "note": "This is one small glass. Its step scatters from glass to glass by 0.6 to 1.2 V, depending on the layer, so only the mean of many is a prediction. A state's shares are as the DFT code divides it among the atoms, and another division would give other shares.", "zero_of_the_shifts": "The blank only adds HfO₂ to HfO₂, which should shift nothing, yet its vacuum step lies 0.26 ± 0.05 V from that of the stack with no layer, for an unknown cause. So the zero of these shifts is unsure by about that much, and those from the blank were mostly more negative than the measured ones. This layer's mean shift is negative from the blank and positive from the stack with no layer, so the calculation doesn't show which way it moves a threshold.", "threshold_shift_of_all_cells_V": {"mean": -0.203, "standard_error": 0.084, "cells": 128, "mean_from_the_stack_with_no_layer": 0.062}, "r2SCAN": {"vacuum_step_hafnia_less_silica_eV": 0.099, "slab_gap_eV": 2.935, "highest_filled_state_shares": {"O": 0.96, "Si": 0.0, "Hf": 0.04, "Mg": 0.0, "Ti": 0.0}, "lowest_empty_state_shares": {"O": 0.2, "Si": 0.01, "Hf": 0.01, "Mg": 0.0, "Ti": 0.77}, "threshold_shift_V": -1.707, "largest_force_left_eV_per_angstrom": 0.104, "dopants": {"Mg": {"effective_coordination_number": 4.16, "oxygen_bond_angstrom": 2.051, "share_of_its_oxygens_on_Si": 0.53, "share_of_its_oxygens_on_Hf": 0.59}, "Ti": {"effective_coordination_number": 3.92, "oxygen_bond_angstrom": 1.847, "share_of_its_oxygens_on_Si": 0.24, "share_of_its_oxygens_on_Hf": 0.71}}, "Si_O_Si_bridges": 42, "oxygens_on_one_Si": 12, "O_O_bonds": 0}, "structure_from_the_learned_potentials": {"cell_angstrom": [10.5, 10.5, 28.0], "elements": "O O O Si O Si O Si O O O Si Si O Si O Si O O Si O O O Si Si O O O Si Si O Si O Si O Si O Si O Si O O Si O Si O O O O Si O O O O O O O O O O Si O Si O Si O O O O O Si O Hf Hf O Hf O O O O O O Hf O Hf Hf O Hf O Hf O O O O O Hf Hf Hf O O Hf O Hf O O O O Hf Hf O O O Hf O O O Hf O O Hf O O O Hf O O O O O O Hf O Hf O O O Hf O O Hf O O Hf O O O Mg O O Ti O Ti O O O O O O Mg O Mg Ti Mg Ti", "tags": "11101001101000111110100100000011100101010110010010110101001111001000111022211212212212111122111211121212112121212212112221222121211121221212122111111111111111111111", "positions_angstrom": [[2.527, 5.662, 9.812], [5.529, 0.648, 12.008], [4.372, 0.307, 9.684], [3.048, 6.274, 8.4], [2.797, 4.055, 11.795], [3.704, 4.766, 5.935], [3.866, 1.414, 7.446], [4.12, 0.261, 11.32], [10.328, 7.924, 11.578], [5.513, 8.206, 5.32], [9.444, 5.79, 13.23], [8.765, 9.824, 6.253], [5.03, 0.634, 8.262], [2.208, 0.648, 5.496], [0.061, 9.401, 11.052], [7.867, 9.633, 11.963], [5.678, 7.285, 8.974], [0.334, 2.724, 11.261], [5.532, 5.764, 14.444], [8.962, 6.721, 6.444], [5.914, 8.023, 12.552], [8.94, 5.704, 7.724], [10.147, 10.12, 5.409], [4.276, 7.956, 12.544], [7.987, 1.631, 8.24], [7.657, 6.452, 5.474], [0.04, 3.918, 8.881], [5.44, 9.821, 7.371], [5.764, 9.775, 5.764], [8.961, 4.293, 8.52], [3.704, 9.283, 11.842], [7.006, 8.387, 11.386], [0.884, 1.423, 8.987], [3.611, 1.467, 5.845], [2.461, 5.691, 5.332], [4.562, 6.871, 15.16], [8.666, 0.412, 7.443], [8.688, 0.308, 12.835], [1.766, 6.825, 7.579], [0.734, 10.311, 8.983], [6.324, 6.992, 7.518], [8.184, 4.589, 9.889], [2.634, 5.616, 11.448], [6.371, 1.542, 8.312], [6.106, 6.777, 5.912], [10.21, 10.496, 12.223], [8.414, 3.063, 7.59], [5.112, 5.533, 5.509], [1.529, 9.698, 10.314], [1.471, 6.856, 5.97], [6.293, 8.517, 9.901], [9.802, 9.734, 9.618], [4.819, 0.511, 5.169], [7.192, 4.649, 12.207], [8.879, 8.308, 6.849], [5.487, 3.06, 10.71], [3.632, 4.993, 7.556], [3.628, 3.132, 5.523], [3.87, 6.617, 11.74], [3.018, 1.435, 11.563], [0.08, 6.893, 12.821], [7.83, 6.967, 11.302], [1.202, 9.896, 5.915], [1.726, 8.403, 5.435], [7.221, 5.489, 10.812], [1.096, 9.805, 7.519], [4.09, 7.516, 8.599], [7.354, 10.024, 5.436], [5.933, 5.944, 9.897], [10.367, 3.086, 13.78], [10.408, 2.491, 9.754], [10.402, 6.494, 5.702], [4.124, 9.353, 22.397], [9.38, 9.348, 22.41], [5.27, 0.6, 22.831], [1.288, 9.372, 18.101], [2.166, 5.195, 18.26], [0.344, 2.348, 21.013], [1.17, 0.33, 16.563], [5.596, 5.852, 21.012], [5.266, 4.102, 22.827], [1.025, 7.569, 19.154], [4.12, 5.849, 22.397], [8.126, 2.348, 20.826], [1.624, 2.483, 12.865], [1.462, 0.6, 21.295], [7.069, 3.746, 19.128], [6.987, 7.099, 17.226], [1.402, 6.098, 12.36], [3.981, 5.767, 19.008], [0.347, 9.349, 21.014], [8.122, 5.851, 20.826], [6.616, 5.143, 16.831], [2.382, 3.34, 14.55], [4.109, 3.313, 16.33], [1.456, 7.598, 21.291], [2.314, 4.506, 16.226], [5.517, 2.333, 18.534], [9.476, 0.049, 18.274], [2.83, 0.604, 22.77], [0.208, 1.917, 18.139], [0.024, 7.594, 22.825], [0.241, 5.834, 18.436], [5.266, 7.6, 22.828], [5.472, 7.931, 15.98], [1.36, 0.572, 19.187], [8.084, 0.6, 22.788], [2.75, 1.506, 15.764], [4.121, 2.349, 22.399], [8.115, 7.219, 15.351], [2.869, 5.846, 20.808], [1.665, 2.78, 17.107], [1.458, 4.098, 21.292], [2.875, 9.36, 20.81], [4.513, 3.971, 19.075], [5.602, 9.353, 21.018], [5.779, 3.852, 15.393], [5.486, 2.85, 13.712], [2.827, 4.101, 22.766], [9.378, 2.345, 22.409], [0.341, 5.847, 21.009], [8.881, 0.129, 14.44], [8.081, 7.6, 22.783], [6.712, 4.1, 21.309], [0.023, 4.097, 22.827], [9.198, 2.307, 16.888], [2.874, 2.347, 20.809], [0.578, 5.648, 16.278], [2.827, 7.602, 22.76], [7.788, 8.005, 18.808], [4.767, 9.777, 16.922], [1.707, 0.889, 14.083], [9.376, 5.846, 22.408], [6.685, 0.706, 19.234], [8.08, 4.099, 22.782], [8.13, 9.357, 20.827], [8.187, 3.965, 17.584], [0.028, 0.597, 22.83], [6.656, 2.484, 16.771], [6.716, 0.601, 21.312], [4.162, 0.157, 15.333], [5.6, 2.35, 21.019], [6.711, 7.601, 21.309], [8.923, 5.99, 17.522], [4.222, 1.016, 17.796], [3.094, 8.917, 17.57], [8.005, 0.9, 16.166], [3.755, 7.755, 14.053], [3.574, 6.07, 16.137], [6.203, 2.374, 12.144], [6.939, 9.857, 17.063], [8.883, 3.786, 13.28], [10.46, 8.393, 16.712], [7.912, 4.056, 14.732], [0.25, 7.849, 14.146], [5.363, 7.016, 18.477], [10.141, 3.903, 18.744], [8.863, 1.841, 9.643], [0.362, 10.063, 14.83], [8.109, 1.848, 12.56], [7.399, 6.146, 13.786], [7.919, 9.826, 18.747], [3.628, 2.967, 10.449], [9.907, 7.069, 15.706]]}, "structure_after_r2SCAN": {"cell_angstrom": [10.5, 10.5, 28.0], "elements": "O O O Si O Si O Si O O O Si Si O Si O Si O O Si O O O Si Si O O O Si Si O Si O Si O Si O Si O Si O O Si O Si O O O O Si O O O O O O O O O O Si O Si O Si O O O O O Si O Hf Hf O Hf O O O O O O Hf O Hf Hf O Hf O Hf O O O O O Hf Hf Hf O O Hf O Hf O O O O Hf Hf O O O Hf O O O Hf O O Hf O O O Hf O O O O O O Hf O Hf O O O Hf O O Hf O O Hf O O O Mg O O Ti O Ti O O O O O O Mg O Mg Ti Mg Ti", "tags": "11101001101000111110100100000011100101010110010010110101001111001000111022211212212212111122111211121212112121212212112221222121211121221212122111111111111111111111", "positions_angstrom": [[2.551, 5.585, 9.767], [5.479, 0.666, 11.932], [4.382, 0.162, 9.644], [3.048, 6.274, 8.4], [2.913, 4.127, 11.788], [3.704, 4.766, 5.935], [3.866, 1.414, 7.446], [4.056, 0.3, 11.265], [10.12, 7.757, 11.41], [5.513, 8.206, 5.32], [9.485, 5.579, 13.051], [8.765, 9.824, 6.253], [5.03, 0.634, 8.262], [2.208, 0.648, 5.496], [-0.051, 9.254, 10.953], [7.824, 9.537, 11.917], [5.668, 7.218, 8.984], [0.246, 2.812, 11.27], [5.488, 5.607, 14.208], [8.962, 6.721, 6.444], [5.715, 8.238, 12.584], [8.94, 5.704, 7.724], [10.147, 10.12, 5.409], [4.109, 8.052, 12.574], [7.987, 1.631, 8.24], [7.657, 6.452, 5.474], [0.04, 3.918, 8.881], [5.44, 9.821, 7.371], [5.764, 9.775, 5.764], [8.961, 4.293, 8.52], [3.508, 9.423, 11.963], [6.87, 8.315, 11.47], [0.853, 1.387, 9.05], [3.611, 1.467, 5.845], [2.461, 5.691, 5.332], [4.612, 6.714, 15.03], [8.666, 0.412, 7.443], [8.649, 0.189, 12.779], [1.766, 6.825, 7.579], [0.688, 10.275, 8.986], [6.324, 6.992, 7.518], [8.203, 4.642, 9.884], [2.67, 5.662, 11.398], [6.371, 1.542, 8.312], [6.106, 6.777, 5.912], [10.177, 10.32, 12.177], [8.414, 3.063, 7.59], [5.112, 5.533, 5.509], [1.44, 9.535, 10.264], [1.471, 6.856, 5.97], [6.32, 8.398, 9.919], [9.722, 9.718, 9.552], [4.819, 0.511, 5.169], [7.182, 4.391, 12.156], [8.879, 8.308, 6.849], [5.544, 3.051, 10.592], [3.632, 4.993, 7.556], [3.628, 3.132, 5.523], [3.807, 6.786, 11.602], [3.004, 1.54, 11.321], [0.008, 6.784, 12.671], [7.532, 6.8, 11.58], [1.202, 9.896, 5.915], [1.726, 8.403, 5.435], [7.116, 5.342, 10.839], [1.096, 9.805, 7.519], [4.09, 7.516, 8.599], [7.354, 10.024, 5.436], [5.884, 5.834, 9.856], [10.395, 2.878, 13.802], [10.386, 2.495, 9.76], [10.402, 6.494, 5.702], [4.904, 9.329, 21.955], [10.16, 9.324, 21.967], [6.05, 0.576, 22.389], [1.394, 9.322, 17.812], [2.257, 4.879, 18.282], [1.124, 2.324, 20.57], [1.427, -0.163, 16.034], [6.376, 5.828, 20.57], [6.046, 4.079, 22.384], [1.406, 7.48, 18.8], [4.9, 5.826, 21.954], [8.906, 2.325, 20.384], [1.687, 2.546, 12.749], [2.241, 0.576, 20.852], [7.469, 3.698, 18.78], [7.189, 7.101, 16.969], [1.377, 6.103, 12.21], [4.225, 5.799, 18.352], [1.127, 9.326, 20.572], [8.902, 5.828, 20.383], [6.653, 5.156, 16.604], [2.392, 3.359, 14.409], [4.076, 2.972, 16.195], [2.236, 7.575, 20.848], [2.313, 4.217, 16.232], [5.83, 2.273, 18.436], [9.942, -0.113, 18.038], [3.61, 0.581, 22.328], [0.219, 1.894, 18.22], [0.803, 7.571, 22.382], [0.349, 5.808, 18.363], [6.046, 7.577, 22.386], [5.598, 7.805, 15.67], [1.771, 0.588, 18.756], [8.864, 0.577, 22.346], [2.772, 1.246, 15.491], [4.901, 2.326, 21.957], [8.222, 7.083, 15.102], [3.649, 5.823, 20.365], [1.585, 2.464, 16.85], [2.238, 4.074, 20.85], [3.655, 9.337, 20.367], [4.905, 4.053, 18.527], [6.381, 9.329, 20.575], [5.687, 3.749, 15.347], [5.468, 2.801, 13.621], [3.607, 4.078, 22.323], [10.158, 2.322, 21.967], [1.121, 5.823, 20.567], [8.898, 0.007, 14.355], [8.861, 7.577, 22.34], [7.492, 4.077, 20.866], [0.803, 4.073, 22.384], [9.31, 2.108, 16.785], [3.654, 2.324, 20.366], [0.806, 5.592, 16.166], [3.607, 7.578, 22.318], [7.993, 7.778, 18.72], [4.936, 9.476, 16.997], [1.87, 0.831, 13.714], [10.156, 5.822, 21.966], [7.459, 0.686, 18.807], [8.86, 4.076, 22.34], [8.91, 9.334, 20.384], [8.397, 3.907, 17.121], [0.808, 0.574, 22.387], [6.748, 2.414, 16.539], [7.496, 0.578, 20.869], [4.323, 0.064, 15.474], [6.38, 2.327, 20.576], [7.491, 7.578, 20.867], [9.082, 5.916, 17.202], [4.89, 0.602, 18.113], [3.203, 8.706, 17.341], [8.052, 0.772, 16.042], [3.609, 7.565, 14.039], [3.813, 5.798, 16.172], [6.223, 2.368, 12.072], [7.286, 9.458, 16.859], [8.968, 3.604, 13.22], [10.387, 8.21, 16.671], [8.0, 3.962, 14.686], [0.232, 7.768, 13.955], [5.464, 7.322, 18.128], [10.228, 3.889, 18.42], [8.842, 1.851, 9.646], [0.44, 9.91, 14.383], [8.112, 1.731, 12.501], [7.432, 5.918, 13.708], [8.353, 9.615, 18.435], [3.692, 3.126, 10.354], [10.001, 6.923, 15.601]]}, "run_times": ["melt and quench of 2 cells with the learned potential PET-MAD, 64 runs (164 atoms): 3,174 to 5,339 s each on 4 vCPUs (AMD EPYC, Intel Xeon).", "r²SCAN relaxation, 128 runs (164 atoms): 105 to 850 s each on 16 vCPUs (AMD EPYC, Intel Xeon).", "HSE06 single point, 4 runs (164 atoms): 424 to 1,184 s each on 16 vCPUs (AMD EPYC, Intel Xeon)."]}